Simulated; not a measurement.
{"film": "hydrogenated amorphous silicon nitride (SiN:H) with 20% H", "gas": "He", "method": "Plane-wave PAW DFT in VASP 6.6.1, at Γ, in fixed periodic cells with one neutral molecule or atom of the gas. The learned potential PET-MAD-S 1.6, with D3, proposed the sites and paths, and chose the optimiser's steps. Any structure here was then relaxed on r²SCAN+rVV10's own forces, with a cutoff of 400 eV and VASP's standard PAW datasets for most non-metals. Those settings also gave the vibrations, and leave multiple bonds such as N₂'s about 1% too long. Energies are single points at those structures, with more accurate datasets and a cutoff of 600 eV, in r²SCAN+rVV10, rev-vdW-DF2, PBE0-D3(BJ) and r²SCAN. The last lacks long-range dispersion, and any of them may prefer another site or path than the first's. Spin is assumed to be absent. Energies have no zero-point or thermal term, unless they say so.", "cells": "The film is modelled by 5 periodic cells, with no surface, which were chosen from 12 for a low energy and a wide gap. Each was built from chosen groups, with no dangling bond, by Wooten, Winer and Weaire's bond switching on our own rough springs, at a chosen 2.5 g/cm³, so its chemistry is assumed, and a deposited film has more defects. The learned potential PET-MAD-S 1.6 then relaxed each, with or without a brief anneal, and kept whichever of 40 or more local disturbances lowered it, and r²SCAN+rVV10 relaxed it to zero stress. Relaxing them left one twofold N, in the fourth. This case tried 5 of them, with their atoms relaxed again in VASP.", "check_against_measurements": "This case has no verdict of its own. r²SCAN+rVV10's medians, with zero-point energy, were compared with measurements by marks that were set beforehand. Plain, melt-quenched amorphous SiO₂ passes, against silica glass. For He, Ne, H₂, O₂, Ar and N₂ the barriers to diffusion are off by 0.11 eV (14%) on average, and the permeabilities, at 200 to 1,000 °C, by a factor of 5. With Kr too, the permeabilities' activation energies are off by 0.16 eV (19%). Ar's barriers are too high, and O₂'s and N₂'s too low. SiO₂ of ordinary density that was built by bond switching is too open: its permeabilities are about 30 times too high, and their activation energies just miss their mark of 25%. A looser set of four barriers to diffusion, whose real films may differ from these cells, is off by 44%, and misses its mark of 35%. He's in amorphous ZrSiO₄ is within 1%, and water's is too low by under 10% in SiO₂ and by about a quarter in porous SiCOH, but H₂'s in hydrogenated carbon is six times too high. Against membranes that probably have pores or defects, with no mark, the activation energies of He and H₂ in SiC:H are six to eight times too high, and in the most methylated SiCOH, He's is about 20% too high and CO₂'s a third of the measured one. So a deposited film may pass a gas far more easily than these cells do.", "known_errors": "These are of the barrier to permeation in r²SCAN+rVV10, with percentages of the values' mean size. A case's cells scatter by 0.42 eV (37%) on average, as a standard deviation, so a median of five is itself rough. In cells of 22 films, nearly all of light elements, eight k-points or single points in a second code (our DFT code) each moved it by under 0.01 eV (under 1%) on average. Relaxing at the final settings moved it by 0.02 eV (1%), mostly through one cell that fell by a fifth. In the learned potential, eight copies of the cell with one molecule lowered it by 0.04 eV (3%) on average, and by up to 0.12 eV, in the 20 that converged. A harder search from another seed gave the same value, to 0.03 eV, in 24 of 28 cells, a lower one in two, a higher one in one, and no path in one. ", "film_alone": {"atoms_in_a_cell": {"Si": 44, "N": 62, "H": 26}, "density_g_per_cm3": 2.52, "median_gap_at_Γ_eV": {"r²SCAN+rVV10": 4.0, "rev-vdW-DF2": 3.49, "PBE0-D3(BJ)": 5.73, "r²SCAN": 4.16}}, "definitions": "A cell's path is the lowest that was found on which the gas can go on without end, in any one direction, through the periodic film. A window is a narrow place between two voids, and a top is a maximum of the energy along a path. The barrier to permeation is the highest top's energy minus the free gas's, and is negative where the whole path lies below that. The barrier to diffusion is that top's energy minus the cell's lowest site's, for a gas that has come to equilibrium among the sites. The gas has to stay whole, with no new covalent bond, though it may bind to a metal's ion, and H₂O, NH₃, HF and H₂ to any cation. Nothing here includes pinholes, cracks, grain boundaries, pores wider than a cell or transport after a reaction, any of which can carry far more in a real film. The potential searched the windows, dropping any hop in which the gas reacts, and it alone shows that a path joins up. DFT converged those of its tops that could be the highest, and their rivals, and then relaxed to both sides of the highest. A ring is a loop of the film's bonds at that top. The gas is followed in straight lines from the top to the minima on both sides, and may cross the smallest ring well before or after the top, which counts only if that ring is still whole. A larger ring is also named if one was found around the gas at the top. A top's lowest vibration is taken for the one along the path, and is left out. The gas's vibrations are harmonic, with the film held. One whose force constant is negative or under 0.05 eV/Å² is listed as soft, and is raised to that wherever it's used. The film's strain energy is that of its atoms as they stand, with the gas taken away, minus the relaxed film's. Two of the film's atoms count as bonded up to 0.33 Å beyond their covalent radii's sum, but not a metal to a metal, Si or Ge, nor two cations that only share an edge. A bond is listed as broken or made only if their distance also changes by more than 0.5 Å.", "cells_with_a_value": 5, "median_barrier_to_permeation_eV": {"r²SCAN+rVV10": 0.69, "rev-vdW-DF2": 0.72, "PBE0-D3(BJ)": 0.65, "r²SCAN": 0.74}, "methods_with_dispersion_agree_on_that": {"on_the_sign": true, "spread_eV": 0.07, "as_a_percent_of_r²SCAN+rVV10's": 10}, "median_barrier_to_diffusion_eV": {"r²SCAN+rVV10": 0.63, "rev-vdW-DF2": 0.64, "PBE0-D3(BJ)": 0.61, "r²SCAN": 0.63}, "r²SCAN+rVV10's_medians_with_the_gas's_zero-point_energy_eV": {"permeation": 0.76, "diffusion": 0.66}, "rough_permeability": {"about": "By transition-state theory at each cell's highest top alone: (kT/h) × (q_top/q_gas) × exp(−E/kT) × L²/(3V) ÷ RT. E is the barrier to permeation with no zero-point energy, L the path's repeat and V the cell's volume. q_top is the partition function of the gas's vibrations there, less the lowest, and q_gas the free ideal gas's in a unit volume, both from the bottoms of their wells. Every method takes r²SCAN+rVV10's vibrations. For a dilute gas, the flux through a film is this times the difference in pressure, divided by the thickness. It leaves out other paths and tops, tunnelling, the film's own motion and any change in the film on heating. It's therefore uncertain by a power of ten at best, and by many where the barrier is high, the film is cold or the cells differ.", "median_log10_of_mol_per_m_s_Pa": {"25 °C": {"r²SCAN+rVV10": -25.7, "rev-vdW-DF2": -26.1, "PBE0-D3(BJ)": -25.0, "r²SCAN": -26.5}, "200 °C": {"r²SCAN+rVV10": -21.1, "rev-vdW-DF2": -21.4, "PBE0-D3(BJ)": -20.7, "r²SCAN": -21.7}, "400 °C": {"r²SCAN+rVV10": -18.8, "rev-vdW-DF2": -19.0, "PBE0-D3(BJ)": -18.5, "r²SCAN": -19.2}}, "r²SCAN+rVV10's_in_each_cell": {"25 °C": [-21.6, -31.3, -25.7, -33.3, -19.1], "200 °C": [-18.5, -24.6, -21.1, -25.9, -16.9], "400 °C": [-17.0, -21.2, -18.8, -22.1, -15.7]}}, "by_cell": {"cell 1": {"search": "The potential tried 71 windows and relaxed 7 hops among 22 sites, in 4,609 force calls. The path repeats after 11.0 Å. DFT was run at 1 of its 5 tops, and at 0 of rival paths.", "highest_top": {"energy_above_the_free_gas_eV": {"r²SCAN+rVV10": 0.46, "rev-vdW-DF2": 0.52, "PBE0-D3(BJ)": 0.43, "r²SCAN": 0.51}, "r²SCAN+rVV10": {"it_is": "a converged saddle", "zero-point_energy_above_the_free_gas's_eV": 0.06, "gas's_wavenumbers_per_cm": [300, 590], "nearest_contacts_Å": "He···H 1.73, He···H 1.89, He···H 2.19, He···H 2.21, He···H 2.25, He···N 2.37", "gas's_Bader_charge": -0.03, "from_its_centre_to_the_untouched_film's_nearest_atom_Å": 1.5, "film's_largest_move_Å": "H 0.33", "film's_strain_energy_eV": 0.08, "film's_bonds_changed": "none", "film's_atoms_within_4_Å_of_that_centre": "H 0.50 0.06 -1.66; H -1.09 0.64 1.40; H 1.71 0.45 1.28; H -0.73 -1.49 1.46; H -1.38 0.62 -1.67; N 1.35 -0.42 -1.91; N 1.22 0.31 2.16; Si 0.21 -1.03 2.49; Si -2.50 0.27 1.27; Si 2.57 -1.02 -0.89; N -2.76 -0.98 -0.05; Si -2.62 -0.18 -1.60; N 2.07 -2.44 -0.05; N 3.25 0.20 0.08; H -2.09 2.61 -1.30; H -0.46 3.45 0.92; N -3.24 1.74 0.69; H 2.62 2.57 -0.82; N 1.28 -2.37 2.74; Si 1.37 -1.23 -3.40; Si 1.31 1.46 3.41"}}, "barrier_to_diffusion_eV": {"r²SCAN+rVV10": 0.44, "rev-vdW-DF2": 0.5, "PBE0-D3(BJ)": 0.42, "r²SCAN": 0.44}, "the_step_across_that_top_in_r²SCAN+rVV10": {"gas's_move_Å": 4.4, "film's_largest_move_Å": 0.1, "smallest_ring_found_that_the_gas_passes_through": "Si₈N₈", "larger_ring_found_around_the_gas_at_the_top": "Si₉N₉", "top_above_the_minima_on_its_two_sides,_at_the_relaxations'_settings_eV": [0.35, 0.45]}}, "cell 2": {"search": "The potential tried 71 windows and relaxed 10 hops among 28 sites, in 6,789 force calls. The path repeats after 15.5 Å. DFT was run at 1 of its 5 tops, and at 0 of rival paths.", "highest_top": {"energy_above_the_free_gas_eV": {"r²SCAN+rVV10": 1.03, "rev-vdW-DF2": 1.05, "PBE0-D3(BJ)": 1.02, "r²SCAN": 1.08}, "r²SCAN+rVV10": {"it_is": "a converged saddle", "zero-point_energy_above_the_free_gas's_eV": 0.07, "gas's_wavenumbers_per_cm": [510, 700], "nearest_contacts_Å": "He···H 1.76, He···H 1.97, He···H 2.14, He···N 2.17, He···N 2.24, He···N 2.31", "gas's_Bader_charge": -0.04, "from_its_centre_to_the_untouched_film's_nearest_atom_Å": 1.65, "film's_largest_move_Å": "H 0.33", "film's_strain_energy_eV": 0.24, "film's_bonds_changed": "none", "film's_atoms_within_4_Å_of_that_centre": "H -0.96 0.03 -1.47; H 1.02 -1.14 -1.24; H 1.45 0.61 1.45; N 0.43 -1.91 -0.93; N 0.63 0.53 2.08; N -1.04 2.06 -0.08; N -0.53 0.53 -2.24; Si -0.27 1.92 1.52; Si -0.40 2.17 -1.79; Si 1.02 -2.59 0.56; N 2.58 1.56 0.29; N 0.16 -2.31 2.06; H 2.99 1.01 -0.46; Si 0.89 -0.95 2.95; N 2.65 -1.94 0.61; Si -0.50 -2.70 -2.14; Si 1.77 3.02 -0.15; N 1.20 2.84 -1.73; H -1.33 2.19 2.52; N 0.84 3.29 1.33; H 1.85 0.79 -3.17; Si -0.98 -0.20 -3.71; Si -2.24 3.31 -0.08"}}, "barrier_to_diffusion_eV": {"r²SCAN+rVV10": 0.98, "rev-vdW-DF2": 0.98, "PBE0-D3(BJ)": 0.98, "r²SCAN": 0.99}, "the_step_across_that_top_in_r²SCAN+rVV10": {"gas's_move_Å": 5.5, "film's_largest_move_Å": 0.1, "smallest_ring_found_that_the_gas_passes_through": "Si₆N₆", "top_above_the_minima_on_its_two_sides,_at_the_relaxations'_settings_eV": [0.99, 0.93]}}, "cell 3": {"search": "The potential tried 71 windows and relaxed 14 hops among 19 sites, in 4,620 force calls. The path repeats after 11.1 Å. DFT was run at 2 of its 5 tops, and at 0 of rival paths.", "highest_top": {"energy_above_the_free_gas_eV": {"r²SCAN+rVV10": 0.69, "rev-vdW-DF2": 0.72, "PBE0-D3(BJ)": 0.65, "r²SCAN": 0.74}, "r²SCAN+rVV10": {"it_is": "a converged saddle", "zero-point_energy_above_the_free_gas's_eV": 0.06, "gas's_wavenumbers_per_cm": [430, 550], "nearest_contacts_Å": "He···H 1.99, He···H 2.13, He···N 2.26, He···N 2.31, He···H 2.33, He···H 2.36", "gas's_Bader_charge": -0.04, "from_its_centre_to_the_untouched_film's_nearest_atom_Å": 1.79, "film's_largest_move_Å": "H 0.34", "film's_strain_energy_eV": 0.14, "film's_bonds_changed": "none", "film's_atoms_within_4_Å_of_that_centre": "H -1.11 0.08 1.64; H -0.03 -1.83 -1.09; N 1.75 0.93 1.08; N -0.29 -1.27 -1.91; H 2.06 -0.04 1.09; H -1.19 1.96 0.57; N -2.46 0.03 -0.69; Si -2.44 -0.12 1.02; Si 1.10 -0.32 -2.46; N -1.54 2.39 -0.29; N 2.01 1.12 -1.87; Si 2.33 1.83 -0.29; Si -2.04 -0.98 -2.02; H -0.62 -1.37 2.69; H 1.32 -2.50 1.66; Si -2.82 1.64 -1.19; Si 1.52 1.68 2.63; H -0.15 -3.46 0.86; N -2.82 -1.77 1.36; N 0.49 2.95 2.09; N 2.41 -1.51 -2.38; N 1.87 -2.12 2.43; H -1.52 1.71 3.04; N 0.29 0.54 -3.83; N -3.41 1.15 1.68"}}, "barrier_to_diffusion_eV": {"r²SCAN+rVV10": 0.63, "rev-vdW-DF2": 0.64, "PBE0-D3(BJ)": 0.61, "r²SCAN": 0.63}, "the_step_across_that_top_in_r²SCAN+rVV10": {"gas's_move_Å": 2.4, "film's_largest_move_Å": 0.1, "smallest_ring_found_that_the_gas_passes_through": "Si₈N₈", "top_above_the_minima_on_its_two_sides,_at_the_relaxations'_settings_eV": [0.4, 0.08]}}, "cell 4": {"search": "The potential tried 71 windows and relaxed 13 hops among 19 sites, in 5,844 force calls. The path repeats after 15.7 Å. DFT was run at 1 of its 7 tops, and at 0 of rival paths.", "highest_top": {"energy_above_the_free_gas_eV": {"r²SCAN+rVV10": 1.15, "rev-vdW-DF2": 1.19, "PBE0-D3(BJ)": 1.08, "r²SCAN": 1.19}, "r²SCAN+rVV10": {"it_is": "a converged saddle", "zero-point_energy_above_the_free_gas's_eV": 0.07, "gas's_wavenumbers_per_cm": [450, 750], "nearest_contacts_Å": "He···H 1.67, He···N 2.18, He···N 2.34, He···Si 2.41, He···N 2.49, He···Si 2.53", "gas's_Bader_charge": -0.05, "from_its_centre_to_the_untouched_film's_nearest_atom_Å": 1.3, "film's_largest_move_Å": "H 0.41", "film's_strain_energy_eV": 0.23, "film's_bonds_changed": "none", "film's_atoms_within_4_Å_of_that_centre": "H 1.56 -0.18 0.58; N -2.17 0.22 -0.02; N -0.37 -0.32 -2.28; Si -1.64 0.50 1.69; N -0.15 1.44 2.03; Si -1.76 0.56 -1.72; H -0.44 -1.34 -2.18; Si 2.44 -1.04 -0.18; H 1.57 1.97 -1.15; N -1.34 -1.02 2.40; Si 1.23 0.21 -2.72; H -0.75 2.97 -0.53; N 1.37 1.87 -2.15; N 2.46 -0.84 -1.92; N -1.40 2.27 -1.90; N 2.21 -2.68 0.22; Si 1.22 0.98 3.15; N -0.10 3.53 0.03; Si -0.25 3.18 1.68; Si -3.60 -0.75 -0.02; Si -0.09 -1.81 3.30; N 2.90 0.98 2.49; N 0.67 -3.09 2.37; Si 0.10 2.96 -2.63"}}, "barrier_to_diffusion_eV": {"r²SCAN+rVV10": 1.19, "rev-vdW-DF2": 1.25, "PBE0-D3(BJ)": 1.13, "r²SCAN": 1.2}, "the_step_across_that_top_in_r²SCAN+rVV10": {"gas's_move_Å": 3.6, "film's_largest_move_Å": 0.2, "smallest_ring_found_that_the_gas_passes_through": "Si₆N₆", "top_above_the_minima_on_its_two_sides,_at_the_relaxations'_settings_eV": [1.13, 0.53]}}, "cell 5": {"search": "The potential tried 71 windows and relaxed 12 hops among 29 sites, in 5,508 force calls. The path repeats after 11.3 Å. DFT was run at 1 of its 5 tops, and at 0 of rival paths.", "highest_top": {"energy_above_the_free_gas_eV": {"r²SCAN+rVV10": 0.33, "rev-vdW-DF2": 0.39, "PBE0-D3(BJ)": 0.28, "r²SCAN": 0.37}, "r²SCAN+rVV10": {"it_is": "a converged saddle", "zero-point_energy_above_the_free_gas's_eV": 0.04, "gas's_wavenumbers_per_cm": [210, 500], "nearest_contacts_Å": "He···H 1.94, He···H 1.97, He···H 2.09, He···H 2.36, He···N 2.43, He···N 2.69", "gas's_Bader_charge": -0.03, "from_its_centre_to_the_untouched_film's_nearest_atom_Å": 1.69, "film's_largest_move_Å": "H 0.28", "film's_strain_energy_eV": 0.06, "film's_bonds_changed": "none", "film's_atoms_within_4_Å_of_that_centre": "H 1.34 -1.35 -0.36; H -1.79 0.80 -0.13; H 1.26 1.58 0.53; H -1.01 -1.47 -1.54; N 1.88 -1.45 0.50; N 2.09 1.32 1.07; H 0.44 2.48 -1.05; N -0.17 2.79 -0.27; Si -1.71 2.18 -0.60; N -0.27 -1.88 -2.13; Si 2.93 -0.13 0.73; H 2.56 2.04 -1.28; H 1.38 1.53 -2.95; H -2.84 -2.33 0.49; N -2.01 2.12 -2.34; Si 1.90 -3.10 1.00; H 0.30 2.79 2.52; H -3.32 0.55 1.72; Si 0.17 -3.53 -1.59"}}, "barrier_to_diffusion_eV": {"r²SCAN+rVV10": 0.37, "rev-vdW-DF2": 0.45, "PBE0-D3(BJ)": 0.33, "r²SCAN": 0.38}, "the_step_across_that_top_in_r²SCAN+rVV10": {"gas's_move_Å": 5.2, "film's_largest_move_Å": 0.0, "smallest_ring_found_that_the_gas_passes_through": "Si₉N₉", "larger_ring_found_around_the_gas_at_the_top": "Si₁₀N₁₀", "top_above_the_minima_on_its_two_sides,_at_the_relaxations'_settings_eV": [0.38, 0.23]}}}, "run_times": ["r²SCAN+rVV10 relaxation and vibrations of the free gas, in VASP (1 atoms): 45 s on 16 vCPUs (AMD EPYC).", "single points in r²SCAN+rVV10, then rev-vdW-DF2, then r²SCAN, then PBE0-D3(BJ), in VASP, 16 runs (1 to 133 atoms): 185 to 2,034 s each on 16 vCPUs (AMD EPYC, Intel Xeon).", "r²SCAN+rVV10 relaxation of the film alone, in VASP, 5 runs (132 atoms): 137 to 334 s each on 16 vCPUs (AMD EPYC, Intel Xeon).", "the search for sites and paths with the learned potential PET-MAD-S 1.6, 5 runs (133 atoms): 944 to 1,896 s each on 16 vCPUs (AMD EPYC).", "r²SCAN+rVV10 relaxation of the gas at a site, in VASP, 20 runs (133 atoms): 122 to 513 s each on 16 vCPUs (AMD EPYC, Intel Xeon).", "r²SCAN+rVV10 search for the saddle at a top, in VASP, 6 runs (133 atoms): 377 to 587 s each on 16 vCPUs (AMD EPYC, Intel Xeon).", "r²SCAN+rVV10 relaxations from both sides of the highest top, in VASP, 5 runs (133 atoms): 545 to 1,512 s each on 16 vCPUs (AMD EPYC).", "single points in r²SCAN+rVV10, in VASP, 10 runs (132 atoms): 185 to 387 s each on 16 vCPUs (AMD EPYC, Intel Xeon).", "r²SCAN+rVV10 vibrations of the gas in the held film, in VASP, 10 runs (133 atoms): 265 to 482 s each on 16 vCPUs (AMD EPYC, Intel Xeon)."]}